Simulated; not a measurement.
{"formula": "TiVO4", "space_group": "Pmn2_1", "property": "lattice thermal conductivity", "of": {"temperature_K": 600}, "method": {"name": "the phonons' Boltzmann equation with three-phonon, four-phonon and isotope scattering but none by spins, and wave-like tunnelling between branches, on forces from r²SCAN+U", "program": "The DFT code, phono3py 4.13 and FourPhonon 1.3, with our own scripts for the force constants", "known_error": "In our test of r²SCAN near 300 K on 7 crystals with such strongly damped phonons, it was typically a factor of 1.4 from the measured value, and mostly too low. None of those was a metal or a magnet, or held hydrogen."}, "notes": ["The crystal is taken as perfectly ordered, and any mixing of its elements on one kind of site, as in a solid solution, would usually lower the conductivity, and greatly if their masses differ widely.", "The conductivity is a mean over directions, for the perfect lattice as it is at 0 K, whether or not that survives to this temperature.", "The force constants were fitted to the forces in 118 randomly displaced supercells, with Born charges found by perturbation theory with PBEsol+U, on the crystal as relaxed in that, with a U of 2.4 eV on V.", "The forces are those of the ferromagnetic state that was calculated, at 0 K. Heat that the spins carry is left out, and so is their scattering of phonons. That scattering would lower the lattice's part, above all where the spins are disordered. In our test at 300 K, MnF₂, MnO and MnTe, and NiO and Fe₂O₃ with a U, came out at 0.7 to 1.4 times their measured conductivities, but Cr₂O₃ at 3.4 times.", "The strongest bonds set the cubic forces' share, which says little of a loosely held atom.", "The carriers' medians are weighted by the heat that each mode carries, and that of the free path needn't be the product of the other two. These medians follow whichever modes still carry the heat, so more scattering can raise them.", "Branches are counted from the lowest at each wavevector.", "The phonons' mesh has 715 wavevectors, and a listed mode's share of the heat is that of all its equivalent wavevectors together. The modes nearest Γ also stand for the longer waves that the mesh misses, so their shares, and those of the lowest frequencies, depend on the mesh.", "Tunnelling between branches is in the conductivity, and is left out of the shares of the heat and of the medians.", "An element's sites are numbered in the order in which the structure lists them.", "The heat capacity and the diffusivity too are the vibrations' alone.", "Wavevectors q are in the reciprocal axes of the conventional cell.", "The remaining notes are on the crystal's structure and ground state.", "r²SCAN+U can choose the wrong magnetic order, or give one to a crystal that really has none.", "A U can give moments to a compound with one d electron that really has none, as it does the metal SrVO₃, and VO₂, whose ions really pair."], "caution": "Some of these results are doubtful; see the notes after them.", "structure": {"cell": {"a": 3.829, "b": 3.695, "c": 9.579}, "sites": [["Ti", "2a", 0, 0.2391, 0], ["V", "2a", 0, 0.7019, 0.263], ["O", "2a", 0, 0.2452, 0.2231], ["O", "2a", 0, 0.2488, 0.8012], ["O", "2a", 0, 0.7435, 0.0525], ["O", "2a", 0, 0.7502, 0.4612]], "relaxed_in": "r²SCAN+U (U = 1.4 eV on Ti and 1 eV on V)", "starting_structure": "a calculated one from the Alexandria database"}, "values": {"conductivity_W_per_m_K": 5.8, "conductivity_by_axis_W_per_m_K": {"a": 6.7, "b": 7.0, "c": 3.8}, "isotopically_pure_conductivity_W_per_m_K": 5.9, "conductivity_in_100_nm_grains_W_per_m_K": 4.7, "conductivity_by_axis_within_one_100_nm_grain_W_per_m_K": {"a": 5.5, "b": 5.7, "c": 2.8}, "frequency_below_which_heat_is_carried_in_100_nm_grains_cm-1": {"50%": 117, "90%": 329}, "percent_of_heat_by_the_lowest_three_branches_in_100_nm_grains": 53, "lattice_thermal_diffusivity_mm2_per_s": 1.7, "isochoric_heat_capacity_MJ_per_m3_K": 3.35, "heat_carriers": {"median_free_path_nm": 12, "median_speed_km_per_s": 3.8, "median_lifetime_ps": 2.9, "percent_of_heat_capacity_that_carries_half_the_heat": 1.2}, "frequency_below_which_heat_is_carried_cm-1": {"50%": 96, "90%": 302}, "percent_of_heat_by_frequency_cm-1": {"0 to 50": 26, "50 to 100": 27, "100 to 150": 21, "150 to 200": 7, "200 to 250": 5, "250 to 300": 5, "300 to 350": 4, "350 to 400": 1, "over 400": 5}, "percent_of_heat_by_branch": {"1": 28, "2": 22, "3": 13, "4": 8, "5": 7, "6": 2, "7 to 36": 21}, "modes_that_carry_the_most_heat": [{"branch": 2, "at": "q = (0, 0, 1/5)", "equivalent_wavevectors": 2, "frequency_cm-1": 28, "speed_km_per_s": 4.0, "lifetime_ps": 56, "percent_of_heat": 2.7}, {"branch": 2, "at": "q = (1/11, 0, 0)", "equivalent_wavevectors": 2, "frequency_cm-1": 31, "speed_km_per_s": 3.9, "lifetime_ps": 49, "percent_of_heat": 2.6}, {"branch": 2, "at": "q = (0, 1/13, 0)", "equivalent_wavevectors": 2, "frequency_cm-1": 31, "speed_km_per_s": 4.5, "lifetime_ps": 43, "percent_of_heat": 2.6}, {"branch": 1, "at": "q = (0, 1/13, 0)", "equivalent_wavevectors": 2, "frequency_cm-1": 28, "speed_km_per_s": 3.9, "lifetime_ps": 57, "percent_of_heat": 2.6}, {"branch": 1, "at": "q = (1/11, 0, 0)", "equivalent_wavevectors": 2, "frequency_cm-1": 27, "speed_km_per_s": 3.8, "lifetime_ps": 46, "percent_of_heat": 2.4}, {"branch": 1, "at": "q = (1/11, 0, 1/5)", "equivalent_wavevectors": 4, "frequency_cm-1": 42, "speed_km_per_s": 3.9, "lifetime_ps": 26, "percent_of_heat": 2.3}, {"branch": 1, "at": "q = (0, 1/13, 1/5)", "equivalent_wavevectors": 4, "frequency_cm-1": 35, "speed_km_per_s": 3.6, "lifetime_ps": 30, "percent_of_heat": 2.1}, {"branch": 1, "at": "q = (1/11, 1/13, 0)", "equivalent_wavevectors": 4, "frequency_cm-1": 40, "speed_km_per_s": 4.0, "lifetime_ps": 21, "percent_of_heat": 2.0}], "heat_capacity_weighted_anharmonic_linewidth_percent_of_frequency": 5.5, "cubic_forces_at_classical_thermal_displacements_percent_of_harmonic": 21, "four_phonon_percent_of_heat_carrying_phonons_scattering": 13, "tunnelling_percent_of_conductivity": 15}, "ground_state": {"method": "r²SCAN+U", "program": "dft", "energy_above_hull_meV_per_atom": 28, "magnetic_order": "ferromagnetic", "kind_of_order_is_decided_in_this_method": false}, "notes_on_the_results": {"notes": ["The conductivity would be 13% higher without four-phonon scattering, and 1% lower in the relaxation-time approximation.", "Our own correction for the longest sound waves, which phono3py's mesh samples poorly, gives 11% of the conductivity.", "The grains' walls are taken to scatter every phonon. The conductivity in grains includes 0.89 W/(m K) of tunnelling, which was calculated again with the walls' scattering added to the modes' widths. The values by axis within one grain include tunnelling.", "Tunnelling isn't calculated again for the mean values without four-phonon scattering and with one isotope of each element, but is held at 0.89 W/(m K).", "By the fitted force constants, the lowest optical mode at Γ is 67 cm⁻¹, moving the atoms mostly along a, with 38% of its kinetic energy on Ti, 38% on O (10% on O1) and 25% on V; and the lowest mode of the waves that double the cell, at q = (0, 0, 1/2), is 47 cm⁻¹, moving the atoms mostly along a, with 38% of its kinetic energy on O (10% on O3), 33% on Ti and 28% on V. A mode can be low because its atoms are heavy, so these shares needn't show which atom is held most loosely.", "At 600 K its phonons are strongly damped. Heat then also shifts their frequencies, which is left out, and can change the value by a third or more.", "A separate calculation of its harmonic spectrum, by frozen waves, found no imaginary mode at its own wavevectors.", "The remaining notes are on the crystal's structure and ground state.", "Another structure of this formula, one from Alexandria in space group C2/m, lies 23 meV per atom below the crystal.", "The magnetic order is undecided, since the lowest states are too close to rank with confidence.", "The gap depends on the order: in r²SCAN+U and on the same k-points, another state, with opposed spins and no net moment, has a gap that is 0.06 eV wider."]}, "run_times": {"this_property": ["Drawing of randomly displaced supercells: 2 s on 4 vCPUs (AMD EPYC).", "r²SCAN+U single point, 122 runs (spin-polarised): from 15 s (36 atoms, 12 k-points) to 3.5 min (60 atoms, 36 k-points) on 16 vCPUs (AMD EPYC), summing to 76 min.", "PBEsol+U single point, 6 runs (12 atoms, spin-polarised): from 10 s (40 k-points, light settings) to 36 s (288 k-points) on 4 vCPUs (AMD EPYC), summing to 1.9 min.", "PBEsol+U search for the lowest filling of the orbitals, 2 runs (12 atoms, 18 k-points, spin-polarised, light settings): 6 to 25 s each on 4 vCPUs (AMD EPYC).", "PBEsol+U relaxation (12 atoms, 128 k-points, spin-polarised, 7 steps): 18 s on 16 vCPUs (AMD EPYC).", "PBEsol+U single point with band energies (12 atoms, 288 k-points, bands at 160 k-points, spin-polarised): 21 s on 16 vCPUs (AMD EPYC).", "PBEsol+U single point with band energies, 2 runs (12 atoms, 288 k-points, spin-polarised): 31 s (bands at 17 k-points) and 35 s (bands at 37 k-points) on 4 vCPUs (AMD EPYC).", "PBEsol+U DFPT permittivity and Born charges with their ground state (12 atoms, 160 k-points, 320-point k-mesh for the field's response in a reduced basis, 480-point k-mesh for the sum of the electric susceptibility, spin-polarised): 3.0 min on 16 vCPUs (AMD EPYC).", "phono3py and FourPhonon, phonon Boltzmann transport with three-phonon scattering and randomly sampled four-phonon processes, after a fit of force constants to given forces (12 atoms, 715 three-phonon q-points): 3.7 min on 16 vCPUs (Intel Xeon).", "Together these used 22 vCPU-hours."]}}